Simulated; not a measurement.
{"formula": "MnPt8Zn2", "space_group": "C2/m", "property": "magnetic ground state among collinear orders", "method": {"name": "r²SCAN", "program": "dft", "known_error": "On metals of V to Ni other than oxides and halides in our tests, it told rightly whether a magnet has a net moment or is an antiferromagnet in 82 of 96, made strong magnets' net moments 14% too large on average, and gave moments to 13 of 22 that have no magnetic order. Its competing phases and elements may have used any of our builds. Put on one zero, their energies agreed within 0.13 meV per atom in nine of ten, but about one magnetic run in fifty ended in another state."}, "notes": ["The moments are spins alone, and a site's is that within a sphere whose radius is about 0.4 of its atom's shortest bond.", "A label such as Pt1 counts that element's sites, in the structure's order.", "The values with spin–orbit coupling rest on a further run, with no atom moved and the spins started along c. All the others leave it out.", "Plain r²SCAN's moments in the antiferromagnetic metals that we tested were about right where the measured ones are large, but 1 to 2 μB too high where those are about 2 μB or less. Plain r²SCAN also gives moments, small or large, to many metals that have no magnetic order."], "caution": "Some of these results are doubtful; see the notes after them.", "structure": {"cell": {"a": 13.972, "b": 3.935, "c": 6.202, "beta": 106.46}, "sites": [["Mn", "2a", 0, 0, 0], ["Pt", "4i", 0.0971, 0, 0.4549], ["Pt", "4i", 0.1803, 0, 0.919], ["Pt", "4i", 0.3605, 0, 0.8076], ["Pt", "4i", 0.4537, 0, 0.2749], ["Zn", "4i", 0.2742, 0, 0.3561]], "relaxed_in": "r²SCAN", "starting_structure": "a calculated one from the Alexandria database"}, "values": {"magnetic_order": "antiferromagnetic", "kind_of_order_is_decided_in_this_method": true, "net_moment_μB_per_formula_unit": 0.0, "site_moments_μB": {"Mn": [4.06, -4.06], "Pt1": [0.08, -0.08], "Pt2": [0.05, -0.05], "Pt3": [0.11, -0.11], "Pt4": [0.03, -0.03]}, "with_spin_orbit": {"sizes_of_spin_moments_μB": {"Mn": 4.04}}, "without_it_on_the_same_k_points": {"sizes_of_spin_moments_μB": {"Mn": 4.06}}, "list_of_orders": [{"order": "the ground state's order (spins opposed in none of the Mn–Mn pairs at 3.94 Å, all at 6.21 Å and all at 7.26 Å)", "energy_meV_per_magnetic_atom": -41}, {"order": "spins opposed in none of the Mn–Mn pairs at 3.94 Å, all at 6.21 Å and none at 7.26 Å", "energy_meV_per_magnetic_atom": -30}, {"order": "spins opposed in none of the Mn–Mn pairs at 3.94 Å, none at 6.21 Å and all at 7.26 Å", "energy_meV_per_magnetic_atom": -24}, {"order": "spins opposed in all of the Mn–Mn pairs at 3.94 Å, none at 6.21 Å and half at 7.26 Å", "energy_meV_per_magnetic_atom": -5.2}, {"order": "parallel spins", "energy_meV_per_magnetic_atom": 0}]}, "ground_state": {"method": "r²SCAN", "program": "dft", "energy_above_hull_meV_per_atom": 52}, "notes_on_the_results": {"notes": ["By their coarse meshes of k-points, the list's energies can be several meV off.", "Spins are parallel out to 3.94 Å, and opposed in all of the Mn–Mn pairs at 6.20 Å and in all at 7.26 Å.", "This is the lowest state found from six collinear starts. The list's distances and energies, per Mn, are from rougher runs with fewer k-points, on the structure relaxed from parallel spins. With the two compared states relaxed and with the full k-points, this state lies 41 meV per Mn below parallel spins. The list leaves out further states, from +0.8 up."]}}